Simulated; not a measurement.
{"formula": "Mg3MoO6", "space_group": "R3", "property": "effective masses", "method": {"name": "r²SCAN without spin–orbit coupling or phonons, as the bare bands' conductivity masses, averaged over each edge's carriers at 300 K", "program": "The DFT code and BoltzTraP2 26.3.1", "known_error": "We have no test on bands as narrow as its holes', whose masses depend strongly on the functional, and whose real carriers often hop as small polarons, while in our tests the electrons' masses of 12 semiconductors were 8% off HSE06's."}, "notes": ["A carrier's mass is the harmonic mean over directions.", "The distance to the next band is the least at one k-point, among the states within 0.1 eV of the edge.", "Coordinates of k are in the reciprocal axes of the conventional cell.", "The remaining notes are on the crystal's structure and ground state.", "The gap in r²SCAN is typically 20 to 30% too narrow, by our tests."], "values": {"electron_mass_mₑ": 3.0, "electron_masses_by_direction_mₑ": {"in the ab plane": 2.2, "along c": 8.4}, "electron_density_of_states_mass_mₑ": 6.4, "effective_density_of_conduction_states_at_300_K_per_cm3": 4.1e+20, "conduction_bottom_at": "zone-boundary point k = (0.5, 0, 0.5)", "distance_to_the_next_conduction_band_eV": 0.18, "hole_mass_mₑ": 3.6, "hole_masses_by_direction_mₑ": {"in the ab plane": 2.7, "along c": 11}, "hole_density_of_states_mass_mₑ": 5.2, "effective_density_of_valence_states_at_300_K_per_cm3": 3e+20, "valence_top_at": "near k = (0, 0, 0.75)", "distance_to_the_next_valence_band_eV": 0.0}, "structure": {"cell": {"a": 5.125, "c": 13.8}, "sites": [["Mg", "3a", 0, 0, 0], ["Mg", "3a", 0, 0, 0.2163], ["Mg", "3a", 0, 0, 0.505], ["Mo", "3a", 0, 0, 0.7085], ["O", "9b", 0.034, 0.3337, 0.7737], ["O", "9b", 0.0453, 0.6736, 0.2799]], "relaxed_in": "r²SCAN", "starting_structure": "a calculated one from the Alexandria database"}, "ground_state": {"method": "r²SCAN", "program": "dft", "energy_above_hull_meV_per_atom": 44, "magnetic_order": "none"}, "run_times": {"this_property": ["r²SCAN single point with band energies, 3 runs (10 atoms, 98 k-points): from 5 s (bands at 1 k-point) to 14 s (bands at 106 k-points) on 4 vCPUs, summing to 31 s.", "r²SCAN single point with band energies, 3 runs (10 atoms, 98 k-points): from 8 s (bands at 320 k-points) to 11 s (bands at 305 k-points) on 16 vCPUs (AMD EPYC), summing to 27 s.", "BoltzTraP2, band interpolation and Boltzmann transport (10 atoms, 6 bands, 461 irreducible k-points): 10 s on 4 vCPUs (AMD EPYC).", "Together these used 9.9 vCPU-minutes."]}}